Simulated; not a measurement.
{"what": "the Al 2p, O 1s and N 1s XPS lines at a defect", "defect": "Al in place of Ti", "place": "in the electrode's outer plane at interface 1", "stack": "amorphous Ta₂O₅ between TiN(001) electrodes with 5.2 more O per nm²", "model": "The clean cell has 282 atoms and an area of 116 Å², with sides of 10.8 and 10.8 Å. It repeats the electrode and the oxide with no vacuum, so it's a shorted capacitor with two interfaces, whose outer planes of metal are 21.3 Å apart. The electrode is 5 atomic planes of rock-salt TiN(001). It has r²SCAN's lattice. The oxide has 6 O atoms beyond its formula for each interface. So thin a glass lies partly in layers along the electrodes. The learned potential PET-MAD melted the oxide and cooled it over 19 ps to its bulk's density, with springs that kept the electrode whole and the layers from mixing. r²SCAN took the lowest of 3 such stacks, tried 28 local disturbances on it (none of the last round lowered it by over 0.06 eV), and relaxed its atoms and period. It is one model, and a real interface has many structures. A barrier comes from a straight line through the oxide's inner potentials, extended towards the metal, though in a glass they can bend. ", "method": "XPS binding energies by ΔSCF in VASP 6.6.1, with plane waves to 420 eV and PAW potentials, in the meta-GGA r²SCAN, the meta-GGA LAK and the GGA PBEsol, each self-consistent. A binding energy is the total energy with one core electron taken from one atom, less the ground state's, with the atoms held. The valence electrons relax about the hole. The hole is spherical and has no spin, and the other core electrons are frozen, so there are no multiplets, spin–orbit splittings, satellites or widths. The structures were relaxed beforehand in our DFT code's r²SCAN. The runs have the one k-point (¼, ¼, 0), 0.2 eV of Gaussian smearing and no spin. The electron goes to the Fermi level, so the cell stays neutral. The hole's periodic images are removed by this study's own model of a Gaussian charge between grounded plates, with the oxide's calculated optical permittivity. The metal's electrons screen the hole, partly on its own atom, whose gain is counted in the bands within about 1 eV of the Fermi level. Holes are made only in the metal and within about 5.5 Å of it, since in so small a cell a further one and its images can pull the oxide's conduction band down to the Fermi level. The defect has the lowest form that a search found near its site, from starts that were built by rule or proposed by learned potentials. It's named as it was built, and its bonds show what it became. Only a few of the added and near atoms have a hole. Most near ones were picked for a bond to an added atom or for the largest change of their potential in our DFT code, so they aren't typical. The Fermi level sets its charge. Its own images are removed by that model too, with the static permittivity and a charge that is fitted to the far atoms' levels. The PAW files are Al_GW, N, O, Ta_sv_GW and Ti_sv. Where mixing didn't settle, a run went on by direct minimisation, and any error from FEXCP is that first try's.", "known_errors": "Against measurements, this study's HSE06 values (r²SCAN's at metals) were off on average by 0.32 eV (28.4%) in 55 shifts of atoms at interfaces or defects (with the right sign in 50 of the 51 of 0.3 eV or more), 0.33 eV (12.1%) in 16 shifts between layers (with the right sign in 16 of the 16 of 0.3 eV or more) and 0.42 eV (42% of a typical shift of 1 eV) in 38 lines counted from another element's or from a metal's Fermi level. Our marks are 25% with nine right signs in ten for each of the first two groups, and 0.5 eV for the third. By those, the first misses. Without GeO₂'s values, whose miss led us to change Ge's PAW file, the first group was 0.29 eV (26.6%) off, and the first misses. 49 more measured values have no calculated one. A measured peak's assignment to a bonding is itself often inferred, and some were measured on another shell, as Ga's and Ge's 3d. Of the shifts in the first two groups, O's 12 were 0.50 eV (32.1%) off. As a test of the frozen core, HSE06's shifts between gas molecules were set against all-electron ΔSCF in PySCF: Al 2p was, on average over 2 shifts, 0.15 eV (12%) off; O 1s was, on average over 15 shifts, 0.02 eV (1%) off; N 1s was, on average over 5 shifts, 0.07 eV (2%) off. The oxide's binding energies include this model's interface dipole, and are probably too high: against 18 measurements, such stacks' barriers for electrons in our DFT code's HSE06 were 0.8 eV off on average (25%) with oxidised interfaces and 1.3 eV (42%) with stoichiometric ones, mostly too low. In r²SCAN, in two stacks on Ru, a 4 × 4 mesh of k-points lowered the metal's line by 0.12 to 0.13 eV, which can be most of a metal atom's shift, and six of the oxide's by up to 0.06 eV (6% of a shift of 1 eV). In four stacks, twice the area moved eight of the oxide's lines by −0.07 to +0.12 eV. It raised most those whose hole draws part of an electron into the oxide, as happens where the barrier is low. ", "conventions": "A shift is positive where the binding energy is higher, and counts from a layer's mean line in the clean stack: O 1s from that of the amorphous Ta₂O₅ and N 1s from that of the electrode. A mean line is that of the layer's regular inner atoms, with their mean initial state and the mean screening of up to three of them. In the oxide they are those 3 to 5.5 Å from the metal, which screens them more than it would a thick film, and so unevenly that this zero is uncertain by a few tenths of an eV. A shift's initial-state part is that of the core's Kohn–Sham level in the ground state, and its final-state part is the rest, which comes from how the hole is screened. Each binding energy is calculated as a difference from the same line in a gas, and put on an absolute scale by the measured Al 2p at 79.33 eV in Al(C₅H₇O₂)₃ (as given in Schaaf, Lawrence Berkeley Laboratory preprint LBL-4176, 1975, on an old scale that is probably about 0.2 eV low), O 1s at 539.9 eV in H₂O (as given in Huang, J. Chem. Theory Comput., 20, 7990, 2024) and N 1s at 405.56 eV in NH₃ (as given in Huang, J. Chem. Theory Comput., 20, 7990, 2024). A shift uses no measured value. Bader charges are our DFT code's, in r²SCAN, without the hole. Atoms keep their numbers in the clean stack. A depth counts from the plane that divides two layers, which an interface's own atoms can lie on either side of. Added atoms follow the last. A change is an atom's binding energy with the defect, less its own in the clean stack. Places in Å count from the defect's centre, with z across the layers.", "mean_lines_of_the_clean_stack": [{"line": "N 1s", "layer": "electrode", "inner_atoms": 13, "of_which_a_hole_counts_in_the_mean": 1, "shift_eV": "the zero", "N 1s binding energy from the Fermi level, eV": {"r²SCAN": 397.26, "LAK": 397.21, "PBEsol": 397.47}, "standard_deviation_of_their_initial_state_shifts_in_PBEsol_eV": 0.02}, {"line": "O 1s", "layer": "amorphous Ta₂O₅", "inner_atoms": 31, "of_which_a_hole_counts_in_the_mean": 3, "shift_eV": "the zero", "O 1s binding energy from the Fermi level, eV": {"r²SCAN": 530.4, "LAK": 530.43, "PBEsol": 530.49}, "standard_deviation_of_their_initial_state_shifts_in_PBEsol_eV": 0.34, "part of the line that is screening by the other layers, in the continuum model, eV": -0.33}], "the_same_atoms_in_the_clean_stack": [{"atom": "O271", "place": "2.0 Å into the amorphous Ta₂O₅ from the electrode's outer plane at interface 1", "bonds_angstrom": {"Ti130": 1.783, "Ta237": 1.998}, "bond_angles_degrees": [142], "bader_charge": -1.12, "O 1s shift, eV": {"r²SCAN": -0.73, "LAK": -0.74, "PBEsol": -0.71}, "parts_of_PBEsol's_shift_eV": {"initial_state": -0.13, "final_state": -0.58}, "O 1s binding energy from the Fermi level, eV": {"r²SCAN": 529.67, "LAK": 529.69, "PBEsol": 529.78}, "its_gain_of_electrons_with_the_hole_in_r²SCAN": 0.0}, {"atom": "N105", "place": "in the electrode's outer plane at interface 1", "bonds_angstrom": {"Ti81": 2.092, "Ti123": 2.101, "Ti130": 2.113, "Ti110": 2.114, "Ti109": 2.16}, "bader_charge": -1.66, "N 1s shift, eV": {"r²SCAN": -0.85, "LAK": -0.87, "PBEsol": -0.82}, "parts_of_PBEsol's_shift_eV": {"initial_state": -0.71, "final_state": -0.11}, "N 1s binding energy from the Fermi level, eV": {"r²SCAN": 396.41, "LAK": 396.33, "PBEsol": 396.66}}], "with_the_defect": [{"place": "0.3 Å outside the electrode's outer plane at interface 1", "new_bonds_angstrom": {"N105–Al283": 2.09, "N111–Al283": 2.12, "N115–Al283": 2.09, "N127–Al283": 2.15, "O271–Al283": 1.79}, "atoms_with_a_hole": [{"atom": "Al283", "which": "added", "place": "0.3 Å outside the electrode's outer plane at interface 1", "bonds_angstrom": {"O271": 1.789, "N115": 2.087, "N105": 2.088, "N111": 2.123, "N127": 2.149}, "bader_charge": 2.54, "Al 2p binding energy from the Fermi level, eV": {"r²SCAN": 74.47, "LAK": 74.53, "PBEsol": 74.4}}, {"atom": "O271", "which": "bonded to the added Al", "place": "2.0 Å into the amorphous Ta₂O₅ from the electrode's outer plane at interface 1", "bonds_angstrom": {"Al283": 1.789, "Ta237": 1.866}, "bond_angles_degrees": [144], "bader_charge": -1.33, "O 1s shift, eV": {"r²SCAN": -0.58, "LAK": -0.57, "PBEsol": -0.58}, "parts_of_PBEsol's_shift_eV": {"initial_state": -0.6, "final_state": 0.02}, "O 1s binding energy from the Fermi level, eV": {"r²SCAN": 529.82, "LAK": 529.86, "PBEsol": 529.9}, "its_gain_of_electrons_with_the_hole_in_r²SCAN": 0.0, "change_eV": {"r²SCAN": 0.15, "LAK": 0.17, "PBEsol": 0.12}, "parts_of_PBEsol's_change_eV": {"initial_state": -0.47, "final_state": 0.59}}, {"atom": "N105", "which": "bonded to the added Al", "place": "in the electrode's outer plane at interface 1", "bonds_angstrom": {"Ti81": 2.075, "Ti123": 2.078, "Al283": 2.088, "Ti110": 2.154, "Ti109": 2.172}, "bader_charge": -1.79, "N 1s shift, eV": {"r²SCAN": -1.02, "LAK": -1.03, "PBEsol": -0.99}, "parts_of_PBEsol's_shift_eV": {"initial_state": -0.93, "final_state": -0.06}, "N 1s binding energy from the Fermi level, eV": {"r²SCAN": 396.24, "LAK": 396.18, "PBEsol": 396.49}, "change_eV": {"r²SCAN": -0.17, "LAK": -0.16, "PBEsol": -0.17}, "parts_of_PBEsol's_change_eV": {"initial_state": -0.22, "final_state": 0.05}}], "near_atoms_angstrom": {"Al283": [0.0, 0.0, 0.0], "O271": [-0.12, 0.33, 1.75], "N115": [0.45, -2.01, -0.32], "N105": [-2.0, -0.44, -0.4], "N111": [-0.37, 2.04, -0.46], "N127": [2.07, 0.4, -0.41], "N103": [0.05, -0.01, -2.45], "Ti123": [-2.46, 1.58, -0.32], "Ti119": [2.56, -1.58, 0.08], "Ti129": [1.71, 2.49, -0.05], "Ti109": [-1.68, -2.55, 0.01], "Ti97": [0.47, -2.05, -2.39], "Ti81": [-1.98, -0.45, -2.48], "Ti93": [-0.34, 2.06, -2.44], "Ti104": [2.08, 0.39, -2.43], "O264": [1.5, 2.37, 1.7], "Ta237": [0.34, 1.53, 3.1]}, "PBEsol's initial-state changes of the near atoms' lines, with no hole, eV": {"O271 1s": -0.47, "N115 1s": -0.2, "N105 1s": -0.22, "N111 1s": -0.21, "N127 1s": -0.2, "N103 1s": -0.13, "Ti123 2p": 0.05, "Ti119 2p": -0.03, "Ti129 2p": -0.09, "Ti109 2p": 0.03, "Ti97 2p": 0.02, "Ti81 2p": 0.0, "Ti93 2p": -0.01, "Ti104 2p": -0.01, "O264 1s": -0.12, "Ta237 4f": -0.21}}], "agreement_of_the_functionals_on_the_changes": {"margin": 0.1, "all methods": {"on_each_atom's_sign": {"agree": 2, "disagree": 0}, "on_each_pair's_order": {"agree": 1, "disagree": 0}}, "LAK against r²SCAN": {"on_each_atom's_sign": {"agree": 2, "disagree": 0}, "on_each_pair's_order": {"agree": 1, "disagree": 0}, "mean_difference": 0.015, "mean_absolute_difference_as_percent_of_the_mean_size": 9.4, "mean_absolute_difference_in_changes_between_atoms_as_percent_of_their_mean_size": 3.1}, "PBEsol against r²SCAN": {"on_each_atom's_sign": {"agree": 2, "disagree": 0}, "on_each_pair's_order": {"agree": 1, "disagree": 0}, "mean_difference": -0.015, "mean_absolute_difference_as_percent_of_the_mean_size": 9.4, "mean_absolute_difference_in_changes_between_atoms_as_percent_of_their_mean_size": 9.4}}, "median minutes for one hole on 32 CPUs, with each functional starting from the last one's orbitals": {"PBEsol": 14.3, "r²SCAN": 6.9, "LAK": 8.1}, "run_times": ["single points of the ground state in VASP, in PBEsol, then r²SCAN, then LAK, 2 runs (282 atoms): 1,572 to 2,340 s each on 32 vCPUs (AMD EPYC).", "single points with a core hole in VASP, in PBEsol, then r²SCAN, then LAK, 9 runs (282 atoms): 1,241 to 3,228 s each on 32 vCPUs (AMD EPYC, Intel Xeon)."]}